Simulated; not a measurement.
{"formula": "BaCuAlGe2", "space_group": "I-4m2", "property": "electric field gradients and quadrupole couplings", "method": {"name": "r²SCAN", "program": "dft", "known_error": "In our tests on 74 crystals, 83 quadrupole couplings of various elements lay typically 10% from the measured ones, and within 25% four times in five, though small ones can be far off."}, "notes": ["The gradients are for atoms at rest. Vzz is the tensor's principal value of largest size. A coupling is the size of eQVzz/h, for the isotope's tabulated quadrupole moment Q (Stone, IAEA, INDC(NDS)-0833, 2021)."], "caution": "Some of these results are doubtful; see the notes after them.", "structure": {"cell": {"a": 4.417, "c": 10.784}, "sites": [["Ba", "2a", 0, 0, 0], ["Cu", "2c", 0, 0.5, 0.25], ["Al", "2d", 0, 0.5, 0.75], ["Ge", "4e", 0, 0, 0.374]], "relaxed_in": "r²SCAN", "starting_structure": "a calculated one from the Alexandria database"}, "values": {"sites": {"Ba": {"Vzz_1e21_V_per_m2": 3.42, "asymmetry": 0.0, "isotope": "137Ba", "quadrupole_coupling_size_MHz": 19.5, "highest_NQR_line_MHz": 9.76}, "Cu": {"Vzz_1e21_V_per_m2": -1.32, "asymmetry": 0.0, "Vzz_axis": "along c", "isotope": "63Cu", "quadrupole_coupling_size_MHz": 7.01, "highest_NQR_line_MHz": 3.5}, "Al": {"Vzz_1e21_V_per_m2": -1.09, "asymmetry": 0.0, "isotope": "27Al", "quadrupole_coupling_size_MHz": 3.86, "highest_NQR_line_MHz": 1.16}, "Ge": {"Vzz_1e21_V_per_m2": 10.8, "asymmetry": 0.35, "isotope": "73Ge", "quadrupole_coupling_size_MHz": 51.4, "highest_NQR_line_MHz": 8.48}}}, "ground_state": {"method": "r²SCAN", "program": "dft", "energy_above_hull_meV_per_atom": 90, "magnetic_order": "none"}, "notes_on_the_results": {"notes": ["By Löwdin's projections, Cu's d orbitals hold 9.73 electrons, and dxy + dx²−y² − (dxz + dyz)/2 − dz² is −0.01, with z along the axis of Vzz. These counts move charge from anions to cations, so they compare only between sites with like neighbours, and to about 0.03 electron. A positive imbalance makes Vzz more positive, but uneven p orbitals, which aren't counted, often outweigh it.", "At Ba, Al and Ge, a coarser mesh of k-points may change the gradient by up to a quarter, or by 0.04 × 10²¹ V/m² where it is small."]}, "run_times": {"this_property": ["r²SCAN single point with electric field gradients, 2 runs (5 atoms): 26 s (1,728 k-points) and 47 s (4,000 k-points) on 4 vCPUs (AMD EPYC).", "r²SCAN single point (5 atoms, 864 k-points): 15 s on 4 vCPUs (AMD EPYC).", "Together these used 5.9 vCPU-minutes."]}}